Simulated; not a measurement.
{"formula": "CuInS2", "space_group": "I-42d", "property": "the optical frequencies, with the atoms that move in each", "method": {"name": "lattice dynamics at Γ, starting from the crystal as relaxed in MS2", "program": "VASP 6.6.1", "run_in": "MS2", "as_run": ["VASP calculated the vibrations at Γ from displacements in MS2, for the relaxed crystal."], "in_general": "The harmonic frequencies at the zone centre of the primitive cell are calculated in the ground state's own method and magnetic order, for a metal or an insulator. They leave out the longitudinal shift, anharmonicity and the rest of the zone, so they can't show that a crystal is stable. Against 15 or more crystals' measurements, r²SCAN's and HSE06's highest frequency was typically 2 or 3% off, more if soft. Our DFT code gives the force constants, or VASP the forces on displaced atoms, from which our own scripts take them. The scripts impose the crystal's symmetry and the acoustic sum rule, and find the modes."}, "notes": ["VASP calculated the vibrations at Γ from displacements in MS2, for the relaxed crystal."], "values": {"lowest_optical_vibration_at_Γ_in_cm⁻¹": 66, "highest_vibration_at_Γ_without_the_longitudinal_shift_in_cm⁻¹": 318}, "structure": {"cell": {"a": 5.524, "c": 11.138}, "sites": [["Cu", "4a", 0, 0, 0], ["In", "4b", 0, 0, 0.5], ["S", "8d", 0.2212, 0.25, 0.125]], "relaxed_in": "MS2", "starting_structure": "a measured one from the Crystallography Open Database"}, "notes_on_the_results": {"notes": ["Optical vibrations at Γ in cm⁻¹, each with the element that has the largest share of its kinetic energy: 66 (×2, 65% Cu), 74 (52% Cu), 80 (×2, 64% In), 90 (45% Cu), 139 (×2, 68% Cu), 153 (54% Cu), 234 (73% S), 244 (×2, 77% S), 279 (100% S), 283 (100% S), 292 (×2, 82% S), 308 (×2, 86% S), 311 (100% S), 316 (89% S), 318 (87% S). In a polar crystal these are the transverse frequencies.", "Each element's frequency in cm⁻¹, if one of its atoms moved in every primitive cell, all in step, with the other atoms held, as a root mean square over sites and directions: Cu 123, In 145 and S 269. The root mean square of all the frequencies at Γ, with the three acoustic ones as zero, is 213 cm⁻¹."]}, "run_times": {"this_calculation": ["VASP, MS2 forces in one displaced cell for Γ phonons, 12 runs (8 atoms, 245 k-points): 4.0 to 7.8 min each on 16 vCPUs, summing to 65 min."]}}